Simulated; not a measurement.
{"material": "I4/mmm Pt₂Si(101) on R-3m Bi(0001)", "family": "joints between two conductors", "design": {"substrate": "Bi", "film": "Pt2Si", "fit": 1}, "method": "One abrupt interface between two stoichiometric slabs in vacuum, at 0 K, with the film strained to the substrate. Indices are on the axes of each space group's standard setting. Each crystal was relaxed beforehand in r²SCAN+rVV10 in VASP. The learned potential PET-MAD ranked its faces and endings, and with D3 chose the arrangement, and but for magnetic metals and some other magnets set the film's thinning and inner displacements and each slab's far face, which DFT holds as they are. r²SCAN+rVV10 in our DFT code (PAW, 480 eV, dipole correction) relaxed up to 6 Å on each side of the interface, and the same atoms of each slab alone, for up to three pairs of endings. The values are those of the pair with the highest work of separation less the cost of its two cuts, which is the potential's less what the bare slabs gain in DFT.", "check_against_measurements": {"summary": "The works were compared with published values for 30 pairs. The 6 pairs of solid elements, whose values rest on estimated surface energies, were 0.27 J/m² off (root mean square), but the 24 of a metal on a carbide, nitride or boride, mostly measured as liquid drops and then raised by 28% (the median by which the solid metals' calculated surface energies exceed their liquids' measured surface tensions), were 1.3 J/m² too high on average, and their differences hardly beat predicting none (1.15 against 1.26 J/m²). The work functions of 41 faces, nearly all of elements, were 0.31 eV off, and 0.11 eV too low on average. Works between other compounds, and the distance, are unchecked. About a fifth of the library was added after this comparison: most of its magnets, ordered alloys and semimetals, every crystal of over 24 atoms, and those with Pr, Nd or a noble gas.", "properties": {"work of separation": {"bar": "missed, with an error in a change of 1.18 J/m², against a bar of 0.45 and 1.44 for predicting no change", "least_change_taken_as_resolved": "1.45 J/m²"}, "contact potential": {"bar": "missed, with an error in a change of 0.41 eV, against a bar of 0.30 and 0.82 for predicting no change", "least_change_taken_as_resolved": "0.45 eV"}}}, "warnings": ["Nothing tests whether the two crystals would react, or whether this interface could be grown. Other faces, endings or oxygen contents can give very different values."], "caution": "Some of these results are doubtful; see the notes after them.", "substrate": {"formula": "Bi", "space_group": "R-3m", "lattice_lengths_A": [4.524, 4.524, 12.052], "face": "(0001)", "cells_in_the_ending": 1, "outer_planes_before_relaxing": "Bi, Bi at 1.6 Å", "bare_work_function_eV": 4.14}, "film": {"formula": "Pt2Si", "space_group": "I4/mmm", "lattice_lengths_A": [3.938, 3.938, 5.954], "face": "(101)", "cells_in_the_ending": 1, "outer_planes_before_relaxing": "Pt, Si at 0.8 Å, Pt at 1.6 Å", "note": "The lattice lengths are the unstrained crystal's, and the bare levels the strained film's.", "bare_work_function_eV": 4.84}, "fit": "4 cells of Pt₂Si(101) on 3 of Bi(0001), with [1-1-1] along [10-10], in 53.2 Å² and 66 atoms; the film is strained by −0.5% and −5.0% in the plane and +3.3% along its normal", "values": {"work_of_separation_J_per_m2": 1.34, "shortest_distance_across_A": 2.71, "contact_potential_eV": 0.7}, "standard_errors": {}, "definitions": {"work_of_separation_J_per_m2": "The energy to part the interface into two relaxed slabs, with the film still strained.", "shortest_distance_across_A": "The shortest distance between an atom of the substrate and one of the film.", "contact_potential_eV": "The film's work function less the substrate's, on the bare faces that join."}, "search": ["the learned potential PET-MAD, with D3's dispersion, relaxed 32 placings, and has a work of separation of 1.42 J/m² for this one", "Bi ends, before relaxing and in one cell of its face, in Bi, Bi at 1.6 Å", "Pt₂Si ends, before relaxing and in one cell of its face, in Pt, Si at 0.8 Å, Pt at 1.6 Å"], "other_endings": [], "bonding": "shortest distance across 2.71 Å (Pt–Bi, the film's atom first); contacts within 1.17 times their covalent radii and 0.7 Å of both atoms' shortest: Pt–Bi 7.5 per nm² at 2.71–2.76 Å", "structure": {"cell_A": [[0.0, 7.835, 0.0], [-6.786, -3.918, 0.0], [0.0, 0.0, 38.4]], "symbols": "Bi Bi Bi Bi Bi Bi Bi Bi Bi Bi Bi Bi Bi Bi Bi Bi Bi Bi Pt Si Pt Pt Si Pt Pt Si Pt Pt Si Pt Pt Si Pt Pt Si Pt Pt Si Pt Pt Si Pt Pt Si Pt Pt Si Pt Pt Si Pt Pt Si Pt Pt Si Pt Pt Si Pt Pt Si Pt Pt Si Pt", "substrate_atoms": 18, "positions_from_the_learned_potential_A": [[-4.53, 2.62, 7.2], [-2.27, 3.92, 8.81], [-2.26, 1.3, 11.35], [-4.53, 2.61, 12.96], [-0.0, -0.0, 15.21], [-1.84, 1.54, 17.04], [-0.01, 2.62, 7.2], [-4.53, 0.01, 8.81], [-4.53, -2.61, 11.35], [-0.01, 2.61, 12.96], [-2.27, 3.92, 15.23], [-4.53, 4.75, 17.04], [-2.27, -1.3, 7.2], [-0.01, 0.01, 8.81], [-0.0, 5.22, 11.35], [-2.26, 6.53, 12.96], [-4.52, 0.0, 16.92], [-0.41, 5.47, 17.04], [-2.33, 0.14, 31.2], [-0.07, 0.14, 30.59], [-1.2, 2.1, 29.61], [-0.07, 0.13, 28.0], [-1.19, 2.08, 27.15], [-2.32, 0.12, 26.29], [-1.13, 1.97, 24.63], [-2.26, 0.01, 23.77], [-6.78, -3.91, 22.94], [-2.25, -0.01, 21.3], [-3.4, -1.96, 20.35], [-1.12, 1.97, 19.63], [-2.33, 4.06, 31.2], [-0.07, 4.06, 30.59], [-1.2, 6.01, 29.61], [-0.07, 4.05, 28.0], [-1.19, 6.0, 27.15], [-2.32, 4.04, 26.29], [-1.13, 5.89, 24.63], [-2.26, 3.93, 23.77], [-6.78, 0.01, 22.93], [-2.26, 3.92, 21.3], [-3.38, 1.95, 20.35], [-1.14, 5.88, 19.63], [-5.73, -1.82, 31.2], [-3.46, -1.82, 30.59], [-4.59, 0.14, 29.61], [-3.46, -1.83, 28.0], [-4.59, 0.12, 27.15], [-5.71, -1.84, 26.29], [-4.52, 0.01, 24.63], [-5.66, -1.94, 23.77], [-3.4, -1.96, 22.93], [-5.66, -1.96, 21.31], [-6.78, 3.92, 20.32], [-4.52, -0.0, 19.63], [-5.73, 2.1, 31.2], [-3.46, 2.1, 30.59], [-4.59, 4.06, 29.61], [-3.46, 2.09, 28.0], [-4.59, 4.04, 27.15], [-5.71, 2.08, 26.29], [-4.52, 3.93, 24.63], [-5.65, 1.97, 23.77], [-3.38, 1.96, 22.93], [-5.64, 1.97, 21.31], [-6.77, 0.01, 20.35], [-4.52, 3.9, 19.63]], "relaxed_positions_A": [[-4.53, 2.62, 7.2], [-2.27, 3.92, 8.81], [-2.26, 1.3, 11.35], [-4.53, 2.61, 12.97], [0.01, -0.0, 15.27], [-1.86, 1.52, 17.1], [-0.01, 2.62, 7.2], [-4.53, 0.01, 8.81], [-4.53, -2.61, 11.35], [-0.0, 2.62, 12.97], [-2.26, 3.92, 15.29], [-4.53, 4.78, 17.11], [-2.27, -1.3, 7.2], [-0.01, 0.01, 8.81], [-0.0, 5.22, 11.35], [-2.27, 6.53, 12.96], [-4.52, 0.0, 16.79], [-0.39, 5.46, 17.1], [-2.33, 0.13, 31.21], [-0.07, 0.13, 30.61], [-1.2, 2.09, 29.63], [-0.06, 0.12, 28.02], [-1.19, 2.07, 27.17], [-2.32, 0.11, 26.31], [-1.13, 1.96, 24.65], [-2.26, 0.0, 23.78], [-6.78, -3.92, 22.94], [-2.27, -0.01, 21.32], [-3.42, -1.95, 20.34], [-1.11, 1.98, 19.66], [-2.33, 4.05, 31.21], [-0.07, 4.05, 30.61], [-1.2, 6.0, 29.63], [-0.06, 4.04, 28.02], [-1.19, 5.99, 27.17], [-2.32, 4.03, 26.31], [-1.13, 5.88, 24.65], [-2.26, 3.92, 23.78], [-6.78, 0.01, 22.94], [-2.26, 3.92, 21.32], [-3.39, 1.93, 20.33], [-1.15, 5.88, 19.66], [-5.72, -1.83, 31.21], [-3.46, -1.83, 30.61], [-4.59, 0.13, 29.63], [-3.46, -1.84, 28.02], [-4.58, 0.11, 27.17], [-5.71, -1.85, 26.31], [-4.52, 0.0, 24.65], [-5.65, -1.96, 23.78], [-3.39, -1.96, 22.94], [-5.65, -1.95, 21.32], [-6.78, 3.92, 20.31], [-4.52, -0.0, 19.55], [-5.72, 2.09, 31.21], [-3.46, 2.09, 30.61], [-4.59, 4.04, 29.63], [-3.46, 2.08, 28.02], [-4.58, 4.03, 27.17], [-5.71, 2.07, 26.31], [-4.52, 3.92, 24.65], [-5.65, 1.96, 23.78], [-3.39, 1.96, 22.94], [-5.64, 1.95, 21.31], [-6.76, 0.02, 20.33], [-4.51, 3.89, 19.67]], "largest_force_eV_per_A": 0.009}, "notes_on_the_results": {"warnings": ["The joined cell has rearranged, moving an atom of Bi in Bi by 1.4 Å, and another search could end elsewhere."]}, "run_times": ["structure search with the learned potential PET-MAD and D3 (66 atoms): 129 s on 16 vCPUs (AMD EPYC).", "r²SCAN+rVV10 relaxation of a slab in our DFT code, 3 runs (18 to 66 atoms): 43 to 242 s each on 16 vCPUs (AMD EPYC, Intel Xeon).", "r²SCAN+rVV10 single point of a slab in our DFT code, 3 runs (18 to 66 atoms): 19 to 127 s each on 16 vCPUs (AMD EPYC)."]}